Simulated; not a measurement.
{"formula": "Cs2ThBr4Cl2", "space_group": "C2/m", "property": "spin–orbit splittings at the band edges", "method": {"name": "r²SCAN with spin–orbit coupling", "program": "dft", "known_error": "In our tests on 11 semiconductors with no atom heavier than tellurium, r²SCAN's split-off energies were typically 5% under the measured ones (in Carrier and Wei, arXiv:cond-mat/0403409), while its gaps are usually too narrow, and its spin splittings have had only one test against measurement (Sakano et al., arXiv:1205.3005)."}, "notes": ["The bands, and so the gap, were made self-consistent with spin–orbit coupling, with no atom moved.", "The crystal has an inversion, which with time reversal keeps every level twofold, so no band's spins are split.", "Coordinates of k are in the reciprocal axes of the conventional cell.", "The remaining notes are on the crystal's structure and ground state.", "The gap of a halide in r²SCAN+rVV10 is typically 25 to 35% too narrow, by our tests."], "values": {"r²SCAN_gap_without_the_coupling_eV": 4.55, "r²SCAN_gap_with_the_coupling_eV": 4.45, "valence_top_at": "Γ", "conduction_bottom_at": "near k = (0.17, 0, 0.08)", "valence_spin_splitting_meV": 0, "valence_spin_splitting_coefficient_α_eV_Å": 0, "conduction_spin_splitting_meV": 0, "conduction_spin_splitting_coefficient_α_eV_Å": 0}, "structure": {"cell": {"a": 13.338, "b": 7.813, "c": 7.875, "beta": 126.5}, "sites": [["Cs", "4i", 0.2493, 0, 0.7598], ["Th", "2a", 0, 0, 0], ["Br", "8j", 0.0119, 0.2564, 0.2673], ["Cl", "4i", 0.2477, 0, 0.2244]], "relaxed_in": "r²SCAN+rVV10", "starting_structure": "a calculated one, made by putting other elements into a structure from the Materials Project or the Crystallography Open Database and relaxing it with the learned potential PET-OMat"}, "ground_state": {"method": "r²SCAN+rVV10", "program": "dft", "energy_above_hull_meV_per_atom": 14, "magnetic_order": "none"}, "notes_on_the_results": {"notes": ["Without the coupling, neither edge is a threefold level that lies clear of the other bands, so no split-off energy is given."]}, "run_times": {"this_property": ["r²SCAN single point, 2 runs (9 atoms): 17 s (3×3×3 k-mesh) and 26 s (5×5×5 k-mesh) on 4 vCPUs (Intel Xeon).", "r²SCAN single point with band energies (9 atoms, 3×3×3 k-mesh, bands at 80 k-points): 11 s on 16 vCPUs (Intel Xeon).", "r²SCAN single point with band energies (9 atoms, 3×3×3 k-mesh, bands at 5 k-points): 15 s on 4 vCPUs (Intel Xeon).", "r²SCAN+SOC single point with band energies (9 atoms, 3×3×3 k-mesh, with a search for the band edges over many further k-points): 17 s on 16 vCPUs (Intel Xeon).", "Together these used 11 vCPU-minutes."]}}